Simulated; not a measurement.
{"formula": "CsH2PO4", "space_group": "P2_1/m", "property": "Bader charges", "method": {"name": "r²SCAN, with Bader's analysis of the density", "program": "our DFT code", "known_error": "In our tests on over 100 crystals, our DFT code's and VASP's mean charges of an element differed by 0.01 e in the median, and by about 0.3 e at most, in perchlorates, where our DFT code's match a calculation with all the electrons."}, "notes": ["Sites are numbered by element in the order of the structure's list, and are given only where an element's atoms differ by 0.05 e or more.", "A Bader charge is not an oxidation state: in a salt it's usually smaller, and in an alloy it also counts how the atoms share the space.", "Our own script averages the atoms' charges, and gives any maximum of the density on a bond between two like atoms of a non-metal or metalloid to those atoms.", "The remaining notes are on the crystal's structure and ground state.", "A measured crystal that otherwise matches it is reported with a distortion to a lower symmetry, which the calculated one lacks.", "The gap in r²SCAN is typically 20 to 30% too narrow, by our tests."], "caution": "The crystal's structure or ground state is in some doubt; see the notes after the results.", "values": {"mean_charges_e": {"Cs": 0.92, "H": 0.67, "P": 3.88, "O": -1.53}, "charges_of_unlike_sites_e": {"O1": -1.57, "O2": -1.49, "O3": -1.53}, "mean_basin_volumes_Å3": {"Cs": 36.4, "H": 1.2, "P": 2.9, "O": 18.4}}, "structure": {"cell": {"a": 4.916, "b": 6.296, "c": 7.907, "beta": 108.39}, "sites": [["Cs", "2e", 0.4717, 0.25, 0.7341], ["H", "2a", 0, 0, 0], ["H", "2e", 0.676, 0.25, 0.3502], ["P", "2e", 0.028, 0.25, 0.2325], ["O", "2e", 0.3477, 0.25, 0.3191], ["O", "2e", 0.8908, 0.25, 0.3885], ["O", "4f", 0.0851, 0.5486, 0.8792]], "relaxed_in": "r²SCAN", "starting_structure": "a calculated one from the Materials Project"}, "ground_state": {"method": "r²SCAN", "program": "our DFT code", "energy_above_hull_meV_per_atom": 5, "magnetic_order": "none"}, "notes_on_the_results": {"notes": ["The remaining notes are on the crystal's structure and ground state.", "The crystal lies 5 meV per atom above another structure of this formula, one from the Materials Project in space group P2_1/c."]}, "run_times": {"this_property": ["Our DFT code, r²SCAN single point with Bader charges (16 atoms, 162 k-points): 8 s on 16 vCPUs (AMD EPYC)."]}}